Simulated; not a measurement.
{"formula": "LiCu2BP2O8(OH)2", "space_group": "P2_12_12_1", "property": "a calculation that gave no result", "of": {"calculation": "Bader's analysis"}, "method": {"name": "Bader's analysis, for the crystal as relaxed in r²SCAN+U (U = 3 eV on Cu)", "program": "dft"}, "notes": ["The remaining notes are on the crystal's structure and ground state.", "In our tests on ten oxides and oxychlorides of divalent Cu, the gap in r²SCAN with a U missed measured ones by 0.4 eV on average, and was from 1.0 too narrow to 0.4 too wide.", "r²SCAN+U can choose the wrong magnetic order, or give one to a crystal that really has none."], "caution": "The crystal's structure or ground state is in some doubt; see the notes after the results.", "structure": {"cell": {"a": 5.313, "b": 7.931, "c": 17.456}, "sites": [["Li", "4a", 0.2396, 0.1317, 0.4524], ["Cu", "4a", 0.0368, 0.8253, 0.1566], ["Cu", "4a", 0.0555, 0.1605, 0.0189], ["H", "4a", 0.0503, 0.1361, 0.1788], ["H", "4a", 0.1106, 0.1626, 0.7595], ["B", "4a", 0.2188, 0.4145, 0.7653], ["P", "4a", 0.0621, 0.4934, 0.9078], ["P", "4a", 0.2444, 0.5388, 0.6195], ["O", "4a", 0.0116, 0.5183, 0.5682], ["O", "4a", 0.0234, 0.4319, 0.8237], ["O", "4a", 0.0275, 0.5418, 0.2933], ["O", "4a", 0.0677, 0.6055, 0.1073], ["O", "4a", 0.1302, 0.2896, 0.1087], ["O", "4a", 0.1497, 0.5353, 0.7046], ["O", "4a", 0.1867, 0.3502, 0.953], ["O", "4a", 0.1972, 0.0362, 0.5591], ["O", "4a", 0.2258, 0.2428, 0.7357], ["O", "4a", 0.2346, 0.6486, 0.9078]], "relaxed_in": "r²SCAN+U (U = 3 eV on Cu)", "starting_structure": "a measured one from the Crystallography Open Database"}, "ground_state": {"method": "r²SCAN+U", "program": "dft", "energy_above_hull_meV_per_atom": 0, "magnetic_order": "antiferromagnetic", "kind_of_order_is_decided_in_this_method": false}, "notes_on_the_results": {"notes": ["The DFT code has no result, since this run didn't finish.", "The remaining notes are on the crystal's structure and ground state.", "The magnetic order is undecided, since the lowest states are too close to rank with confidence.", "The gap depends on the order: in r²SCAN+U and on the same k-points, another state, with a net moment of 0.5 μB per formula unit, has a gap that is 0.09 eV narrower."]}, "run_times": {"this_calculation": ["r²SCAN+U single point with Bader charges, stopped by an error, 2 runs (72 atoms, 64 k-points, spin-polarised): 8.9 to 10 min each on 16 vCPUs (AMD EPYC).", "r²SCAN+U single point with Bader charges, stopped by an error (72 atoms, 64 k-points, spin-polarised): 12 min on 32 vCPUs (AMD EPYC).", "Together these used 12 vCPU-hours."]}}